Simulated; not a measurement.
{"formula": "Sb2S3", "space_group": "Pnma", "property": "phonon-limited carrier mobility", "of": {"carriers": "electrons"}, "method": {"name": "Iterated Boltzmann equation with all phonons and electron–phonon matrix elements in PBEsol at the structure given, dipoles and quadrupoles included, on bands that our own script fitted to HSE06's, with spin–orbit coupling in the bands but not in the permittivities", "program": "ABINIT 10.8.3, and our DFT code for HSE06's bands", "known_error": "It leaves out defects, dopants, polarons and two-phonon scattering, and our tests, in which ten mobilities came out 0.7 to 3.2 times those measured, had no crystal of separate atoms, molecules or chains."}, "notes": ["The conductivity mass is the harmonic mean over three axes.", "Values without an axis are means over directions.", "The acoustic phonons' share is that of the resistivity's mean over directions, on the coarser mesh of wavevectors.", "The remaining notes are on the crystal's structure and ground state.", "The gap in r²SCAN+rVV10 is typically 20 to 30% too narrow, by our tests."], "caution": "The crystal's structure or ground state is in some doubt; see the notes after the results.", "values": {"drift_mobility_300K_cm2_per_V_s": 31, "drift_mobility_by_axis_300K_cm2_per_V_s": {"a": 7.4, "b": 73, "c": 13}, "weighted_mobility_300K_cm2_per_V_s": 45, "diffusion_coefficient_300K_cm2_per_s": 0.8, "momentum_relaxation_time_300K_fs": 8.3, "acoustic_branches_share_of_resistance_to_nearest_5_percent": 5, "conductivity_mass_300K_in_electron_masses": 0.47, "conductivity_mass_by_axis_300K_in_electron_masses": {"a": 2.9, "b": 0.19, "c": 1.5}, "density_of_states_mass_of_all_valleys_300K_in_electron_masses": 1.3, "effective_density_of_states_300K_1e19_per_cm3": 3.7, "modelled_seebeck_coefficient_at_1e18_per_cm3_300K_microvolt_per_K": -490, "modelled_highest_power_factor_300K_microwatt_per_cm_K2": 5.9, "electronic_permittivity": 10.9, "static_permittivity": 66.3, "highest_phonon_energy_meV": 42}, "structure": {"cell": {"a": 11.479, "b": 3.842, "c": 11.215}, "sites": [["Sb", "4c", 0.0289, 0.25, 0.1732], ["Sb", "4c", 0.3526, 0.25, 0.965], ["S", "4c", 0.0496, 0.25, 0.6223], ["S", "4c", 0.2045, 0.25, 0.3091], ["S", "4c", 0.376, 0.25, 0.5608]], "relaxed_in": "r²SCAN+rVV10", "starting_structure": "a calculated one from the Materials Project"}, "ground_state": {"method": "r²SCAN+rVV10", "program": "our DFT code", "energy_above_hull_meV_per_atom": 0, "magnetic_order": "none"}, "notes_on_the_results": {"notes": ["The electrons lie in two valleys near k = (0, 0, 0.33) in the cell's reciprocal vectors. The band's next minimum is 0.33 eV further from the gap, in four valleys near k = (0.33, 0.29, 0) in the cell's reciprocal vectors. The valleys' places and number are PBEsol's. The band nearest the gap holds 86% of the electrons, and the next bands hold the rest.", "The permittivities are PBEsol's, with its gap widened by 0.72 eV, as much as HSE06 widens it between PBEsol's edges. With so large a part from the lattice, this calculation tends to overstate the static permittivity, sometimes twofold or more. 1/ε∞ − 1/ε₀, together with the polar phonons' energy, sets how strongly those of long wavelength scatter. The polar phonons that scatter most may lie below the highest. At shorter wavelengths the scattering keeps more of PBEsol's own screening.", "The Seebeck coefficient and the power factor are from a model with these carriers alone, in which the conductivity is a power of the energy, fitted to the Boltzmann equation's solution. The power factor is the highest within the doping that the model covers, at about 5 × 10¹⁹ per cm³. The model leaves out scattering by dopants, screening by their carriers, and phonon drag. In our tests on 19 samples of seven crystals, within the doping that it covers, the model gave 0.3 to 1.4 times the measured Seebeck coefficients, and typically 0.8 times. It gave 1.2 to 6 times four measured power factors.", "With PBEsol's own bands (conductivity mass 0.47 mₑ) and electronic permittivity (13.1), the mobility would be about the same. With a third as many wavevectors for the carriers, the mobility is 9% higher, so a finer mesh would probably lower it further. That is for the mean. The coarser mesh gives 7.7 along a, 81 along b and 13 along c.", "The remaining notes are on the crystal's structure and ground state.", "The crystal's relaxation began in space group Pmn2_1 with 20 atoms in the primitive cell, and ended within 0.03 Å of the higher symmetry of space group Pnma.", "Only estimates put some other structures of this formula higher, so one may still be lower. They rest partly on a stored DFT result in ABINIT's r²SCAN, shifted by a fit to the scale of our DFT code's r²SCAN+rVV10, and partly on a structure that a learned potential relaxed, and DFT didn't."]}, "run_times": {"this_property": ["ABINIT, PBEsol search for band valleys with its ground state (20 atoms, bands with spin–orbit coupling): 2.5 h on 32 vCPUs (Intel Xeon).", "ABINIT, PBEsol DFPT electron–phonon coupling with its ground state and iterative Boltzmann mobilities (20 atoms, 16-point q-mesh, k-meshes up to 12×88×12 near the band edge, bands with spin–orbit coupling): 14 h on 60 vCPUs (Intel Xeon)."]}}